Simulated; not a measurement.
{"formula": "CaZnInBr5", "space_group": "C2/c", "property": "electric field gradients and quadrupole couplings", "method": {"name": "r²SCAN+rVV10", "program": "dft", "known_error": "In our tests on 74 crystals, 83 quadrupole couplings of various elements lay typically 10% from the measured ones, and within 25% four times in five, though small ones can be far off."}, "notes": ["The gradients are for atoms at rest. Vzz is the tensor's principal value of largest size. A coupling is the size of eQVzz/h, for the isotope's tabulated quadrupole moment Q (Stone, IAEA, INDC(NDS)-0833, 2021). A site's number counts its element's sites in the structure's order.", "Spin–orbit coupling is left out, which can move the gradients at and beside In. In our tests it moved some heavy elements' by next to nothing, and Bi's in Bi₂Se₃ by over half.", "The remaining notes are on the crystal's structure and ground state.", "The gap of a halide in r²SCAN+rVV10 is typically 25 to 35% too narrow, by our tests."], "values": {"sites": {"Ca": {"Vzz_1e21_V_per_m2": -2.32, "asymmetry": 0.12, "isotope": "43Ca", "quadrupole_coupling_size_MHz": 2.28, "highest_NQR_line_MHz": 0.489}, "Zn": {"Vzz_1e21_V_per_m2": -1.29, "asymmetry": 0.24, "isotope": "67Zn", "quadrupole_coupling_size_MHz": 3.82, "highest_NQR_line_MHz": 1.13}, "In": {"Vzz_1e21_V_per_m2": 6.22, "asymmetry": 0.34, "isotope": "115In", "quadrupole_coupling_size_MHz": 116, "highest_NQR_line_MHz": 19.2}, "Br1": {"Vzz_1e21_V_per_m2": -8.86, "asymmetry": 0.06, "Vzz_axis": "at 87° to its shortest bond (to Ca)", "isotope": "79Br", "quadrupole_coupling_size_MHz": 66.2, "highest_NQR_line_MHz": 33.1}, "Br2": {"Vzz_1e21_V_per_m2": 21.1, "asymmetry": 0.26, "Vzz_axis": "towards a neighbouring Zn", "isotope": "79Br", "quadrupole_coupling_size_MHz": 157, "highest_NQR_line_MHz": 79.5}, "Br3": {"Vzz_1e21_V_per_m2": 21.2, "asymmetry": 0.08, "Vzz_axis": "towards a neighbouring Zn", "isotope": "79Br", "quadrupole_coupling_size_MHz": 159, "highest_NQR_line_MHz": 79.4}}}, "structure": {"cell": {"a": 9.249, "b": 12.291, "c": 10.014, "beta": 113.29}, "sites": [["Ca", "4a", 0, 0, 0], ["Zn", "4e", 0, 0.3184, 0.25], ["In", "4e", 0, 0.6508, 0.25], ["Br", "4e", 0, 0.9038, 0.25], ["Br", "8f", 0.1284, 0.2106, 0.1277], ["Br", "8f", 0.1793, 0.4277, 0.4474]], "relaxed_in": "r²SCAN+rVV10", "starting_structure": "a calculated one from the Alexandria database"}, "ground_state": {"method": "r²SCAN+rVV10", "program": "dft", "energy_above_hull_meV_per_atom": 34, "magnetic_order": "none"}, "notes_on_the_results": {"notes": ["By Löwdin's projections, Br1's p orbital along the axis of Vzz holds 1.89 electrons, and the two across it 1.79 each on average; Br2's p orbital along the axis of Vzz holds 1.76 electrons, and the two across it 1.88 each on average; Br3's p orbital along the axis of Vzz holds 1.77 electrons, and the two across it 1.89 each on average. These counts move charge from anions to cations, so they compare only between sites with like neighbours, and to about 0.03 electron. In our tests an imbalance of under 0.2 electron followed the gradient poorly."]}, "run_times": {"this_property": ["r²SCAN+rVV10 single point with electric field gradients (16 atoms, 84 k-points): 19 s on 16 vCPUs (Intel Xeon).", "r²SCAN+rVV10 single point (16 atoms, 84 k-points): 23 s on 16 vCPUs (Intel Xeon).", "Together these used 11 vCPU-minutes."]}}